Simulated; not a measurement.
{"formula": "SrPd2B2C", "space_group": "I4/mmm", "property": "relaxed structure and formation energy", "method": {"name": "r²SCAN", "program": "dft", "known_error": "On alloys and other crystals with few anions or none in our tests, it missed measured formation enthalpies by 0.05 eV per atom and volumes by 1.5% on average. Its competing phases and elements may have used any of our builds. Put on one zero, their energies agreed within 0.13 meV per atom in nine of ten, but about one magnetic run in fifty ended in another state."}, "notes": ["A learned potential took the relaxation's first steps, and DFT finished it. No distortion of lower symmetry was looked for, except any that an order of spins or orbitals brings, so the crystal may be unstable against one.", "The hull is built from a list of measured and predicted phases of these elements, in the same method. Most of those were relaxed by a learned potential and then loosely by DFT, which in a few left the potential's cell as it was.", "In our tests the cohesive energies of 22 transition metals missed by 0.4 eV per atom on average, and a compound carries its elements' errors in proportion.", "The states at the Fermi level are averaged over about 0.1 eV.", "Our list of phases has no other structure of this formula, so none was compared."], "values": {"formation_energy_eV_per_atom": -0.433, "energy_above_hull_meV_per_atom": 49, "cohesive_energy_eV_per_atom": 5.43, "band_gap_eV": 0.0, "states_at_fermi_level_per_eV_per_atom": 0.25, "unenhanced_sommerfeld_coefficient_mJ_per_K2_per_mol_of_atoms": 0.59, "density_g_per_cm3": 6.89, "volume_Å3_per_atom": 13.42, "magnetic_order": "none", "dimensions_of_bonding": 3, "is_polar": false, "nearest_neighbours_Å": {"B–C": 1.46, "Pd–B": 2.27, "Sr–C": 2.79}, "neighbours": {"Sr": "4 C at 2.79 Å [SrC₄ square]", "Pd": "4 B at 2.27 Å and 4 Pd at 2.79 Å [PdB₄ tetrahedron, angles 104 to 121°]", "B": "1 C at 1.46 Å and 4 Pd at 2.27 Å", "C": "2 B at 1.46 Å (180° apart) and 4 Sr at 2.79 Å"}, "shortest_distances_of_other_pairs_Å": {"Sr–Pd": 3.25, "Sr–Sr": 3.95}, "lowest_mixture_of_other_formulas": [{"formula": "SrPd4B", "space_group": "Pnma", "share_of_atoms": 0.429, "formation_energy_eV_per_atom": -0.554, "structure_is_from": "the Materials Project"}, {"formula": "SrB2C4", "space_group": "Amm2", "share_of_atoms": 0.292, "formation_energy_eV_per_atom": -0.301, "structure_is_from": "our own calculations"}, {"formula": "SrB6", "space_group": "Pm-3m", "share_of_atoms": 0.208, "formation_energy_eV_per_atom": -0.527, "structure_is_from": "the Materials Project"}, {"formula": "SrPd2", "space_group": "Fd-3m", "share_of_atoms": 0.071, "formation_energy_eV_per_atom": -0.661, "structure_is_from": "the Materials Project"}], "energy_above_that_mixture_meV_per_atom": 49}, "structure": {"cell": {"a": 3.947, "c": 10.332}, "sites": [["Sr", "2a", 0, 0, 0], ["Pd", "4d", 0, 0.5, 0.25], ["B", "4e", 0, 0, 0.3585], ["C", "2b", 0, 0, 0.5]], "relaxed_in": "r²SCAN", "before_relaxation": {"source": "a calculated one from the Alexandria database", "space_group": "I4/mmm", "cell": {"a": 3.977, "c": 10.37}, "sites": [["Sr", "2a", 0, 0, 0], ["Pd", "4d", 0, 0.5, 0.25], ["B", "4e", 0, 0, 0.3584], ["C", "2b", 0, 0, 0.5]]}}, "notes_on_the_results": {"notes": ["Through its 4 C, Sr shares edges with 4 Sr, and corners with 4 Sr (Sr–C–Sr 180°). That count leaves out Pd and B.", "The formation energy is relative to fcc Sr (ferromagnetic in r²SCAN, unlike the real metal; the moments lower that metal by about 8 meV per Sr atom), fcc Pd (ferromagnetic in r²SCAN, unlike the real metal; the moments lower that metal by about 10 meV per Pd atom), α-rhombohedral B and graphite.", "No lower state came from starting with parallel spins.", "Its electrons could fill whole bands, but these overlap the next by at least 1.29 eV."]}, "run_times": {"relaxation_and_ground_state": ["The learned potential PET-MAD, first guess at the structure, which DFT may not use (6 atoms): 13 s on 4 vCPUs (AMD EPYC).", "r²SCAN single point, 5 runs (6 atoms): from 6 s (400 k-points, light settings) to 10 s (1,125 k-points) on 4 vCPUs (AMD EPYC), summing to 38 s.", "r²SCAN relaxation (6 atoms, 512 k-points, 5 steps): 10 s on 4 vCPUs (AMD EPYC).", "r²SCAN single point with band energies (6 atoms, 576 k-points, bands at 284 k-points): 19 s on 4 vCPUs (AMD EPYC).", "Together these used 5.3 vCPU-minutes."]}}